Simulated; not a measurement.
{"formula": "Ba2Cu2HfSe5", "space_group": "C2/m", "property": "Seebeck coefficient against doping and temperature", "of": {"carriers": "holes"}, "method": {"name": "Boltzmann equation at a constant relaxation time, on HSE06's bands with spin–orbit coupling, as our own script fitted them to its levels and r²SCAN's", "program": "The DFT code and BoltzTraP2 26.3.1", "known_error": "In our tests on 16 doped crystals with gaps under 1 eV in r²SCAN, it missed 66 measured coefficients by 20 μV/K in the median, and nine in ten by under 70."}, "notes": ["BoltzTraP2 interpolated the bands from 249 k-points that symmetry leaves distinct, and misses further points near the edges by about 1 meV.", "Each mass is that of one parabolic band with as many holes and the same conductivity or Seebeck coefficient. Those are of the holes alone, and count the undoped crystal's own among them.", "The values without an axis are for grains of all orientations side by side. In so low a symmetry the axes are the conductivity's principal ones, which are found anew at each doping and temperature.", "While one sign of carrier conducts, the coefficient depends on how the relaxation time changes with energy, and not on its length. The second set of values has scattering in proportion to the density of states, which in doped crystals missed measurements by more, nearly always falling short, and sometimes had the wrong sign.", "Doping only moves the Fermi level in the static crystal's bands, which is crude at 10²¹ per cm³. Phonon drag and polarons are left out, and whether the crystal can be so doped or so heated isn't calculated.", "The remaining notes are on the crystal's structure and ground state.", "r²SCAN+rVV10 puts Cu's and Ag's filled d levels too high, so such a compound's gap is typically 0.6 to 1.1 eV too narrow, and can close."], "caution": "Some of these results are doubtful; see the notes after them.", "structure": {"cell": {"a": 14.04, "b": 4.093, "c": 9.504, "beta": 115.76}, "sites": [["Ba", "4i", 0.1759, 0, 0.7024], ["Cu", "4i", 0.4499, 0, 0.7147], ["Hf", "2a", 0, 0, 0], ["Se", "2d", 0, 0.5, 0.5], ["Se", "4i", 0.1454, 0, 0.2996], ["Se", "4i", 0.3864, 0, 0.0511]], "relaxed_in": "r²SCAN+rVV10", "starting_structure": "a calculated one, made by putting other elements into a structure from the Materials Project or the Crystallography Open Database and relaxing it with the learned potential PET-OMat"}, "values": {"net_doping_per_cm3": [1e+18, 1e+19, 1e+20, 1e+21], "seebeck_coefficient_microvolt_per_K": {"300 K": [403, 214, 96, 47], "600 K": [533, 348, 189, 84], "900 K": [86, 412, 257, 115]}, "seebeck_coefficient_with_scattering_by_density_of_states_microvolt_per_K": {"300 K": [337, 148, 16, 17], "600 K": [431, 242, 78, 31], "900 K": [34, 292, 137, 45]}, "seebeck_coefficient_by_axis_microvolt_per_K": {"best conducting": {"300 K": [390, 200, 77, 52], "600 K": [506, 326, 212, 87], "900 K": [-123, 378, 274, 114]}, "second": {"300 K": [416, 229, 115, 51], "600 K": [565, 375, 173, 92], "900 K": [380, 450, 250, 127]}, "third": {"300 K": [417, 228, 100, 23], "600 K": [536, 346, 176, 54], "900 K": [322, 404, 230, 85]}}, "conductivity_over_relaxation_time_1e18_per_ohm_m_s": {"300 K": [0.052, 0.5, 3.5, 25], "600 K": [0.038, 0.37, 3.2, 24], "900 K": [0.092, 0.32, 2.9, 23]}, "conductivity_over_relaxation_time_by_axis_1e18_per_ohm_m_s": {"best conducting": {"300 K": [0.081, 0.75, 4.3, 37], "600 K": [0.051, 0.49, 3.9, 35], "900 K": [0.16, 0.39, 3.7, 32]}, "second": {"300 K": [0.048, 0.46, 3.9, 28], "600 K": [0.041, 0.41, 3.8, 27], "900 K": [0.081, 0.38, 3.4, 27]}, "third": {"300 K": [0.028, 0.27, 2.2, 11], "600 K": [0.022, 0.21, 1.9, 10], "900 K": [0.038, 0.17, 1.5, 9.4]}}, "undoped_seebeck_coefficient_microvolt_per_K": {"600 K": -150, "900 K": -128}, "undoped_seebeck_coefficient_with_scattering_by_density_of_states_microvolt_per_K": {"600 K": -95, "900 K": -139}, "undoped_seebeck_coefficient_by_axis_microvolt_per_K": {"best conducting": {"600 K": -343, "900 K": -309}, "second": {"600 K": 116, "900 K": 200}, "third": {"600 K": 282, "900 K": 212}}, "undoped_conductivity_over_relaxation_time_1e18_per_ohm_m_s": {"600 K": 0.0054, "900 K": 0.093}, "undoped_conductivity_over_relaxation_time_by_axis_1e18_per_ohm_m_s": {"best conducting": {"600 K": 0.01, "900 K": 0.18}, "second": {"600 K": 0.0041, "900 K": 0.067}, "third": {"600 K": 0.002, "900 K": 0.032}}, "undoped_carriers_of_each_sign_per_cm3": {"600 K": 5.7e+16, "900 K": 1.2e+18}, "fermi_level_below_the_valence_band_top_eV": {"300 K": [-0.06, 0.01, 0.12, 0.32], "600 K": [-0.19, -0.07, 0.08, 0.31], "900 K": [-0.31, -0.17, 0.02, 0.29]}, "conductivity_mass_in_electron_masses": {"300 K": [0.54, 0.57, 0.81, 1.1], "600 K": [0.74, 0.76, 0.88, 1.2], "900 K": [0.92, 0.92, 0.99, 1.2]}, "seebeck_mass_in_electron_masses": {"300 K": [0.49, 0.5, 0.74, 1.6], "600 K": [0.72, 0.74, 0.94, 1.5], "900 K": [0.99, 1.0, 1.1, 1.4]}, "highest_power_factor_over_relaxation_time_1e10_W_per_m_K2_s": {"300 K": 5.8, "600 K": 18, "900 K": 31}, "doping_at_that_power_factor_per_cm3": {"300 K": 8e+20, "600 K": 7e+20, "900 K": 7e+20}, "seebeck_coefficient_at_that_power_factor_microvolt_per_K": {"300 K": 52, "600 K": 102, "900 K": 133}, "with_a_coefficient_of_at_least_100_microvolt_per_K": {"highest_power_factor_over_relaxation_time_1e10_W_per_m_K2_s": {"300 K": 2.9}, "doping_at_that_power_factor_per_cm3": {"300 K": 8e+19}, "seebeck_coefficient_at_that_power_factor_microvolt_per_K": {"300 K": 101}}, "gap_of_these_bands_eV": 0.67}, "ground_state": {"method": "r²SCAN+rVV10", "program": "dft", "energy_above_hull_meV_per_atom": 0, "magnetic_order": "none"}, "notes_on_the_results": {"notes": ["The bands are r²SCAN's, corrected by a fit to HSE06's own levels at 41 k-points. Near the edges the fit misses a point that is left out of it by about 6 meV, on average.", "The bands have a gap of 0.67 eV, against a gap of 0.20 eV in r²SCAN with spin–orbit coupling. HSE06 was made self-consistent on a thin k-mesh, which can widen a narrow gap by about 0.05 eV.", "Within 0.3 eV of their top, the valence bands have maxima at Γ (one valley) and at Γ (one valley, 0.14 eV lower).", "The undoped crystal's own electrons and holes change the coefficient by 10 μV/K or more up to 10¹⁹ per cm³ at 900 K, and the second set's often at heavier doping and lower temperature too. Those values hang on the gap, and on giving electrons and holes the same relaxation time.", "The undoped values hang on the gap, and the coefficient above all on the assumption that electrons and holes have the same relaxation time. At 600 K they hold only for a perfect crystal, since a real one's defects can outnumber so few carriers. At 300 K the gap is too wide for the sums to give them.", "The highest power factor is sought among the dopings of 10¹⁷ to 10²¹ per cm³ that give the coefficient the carriers' own sign, and leave the Fermi level within 0.5 eV of the gap. At 300 K its coefficient is under 100 μV/K in size, so the carriers' own conduction of heat would leave a poor thermoelectric."]}, "run_times": {"this_property": ["r²SCAN single point, 2 runs (10 atoms): 14 s (48 k-points) and 39 s (189 k-points) on 4 vCPUs (AMD EPYC).", "r²SCAN single point with band energies (10 atoms, 108 k-points, bands at 141 k-points): 28 s on 16 vCPUs (AMD EPYC).", "r²SCAN single point with band energies (10 atoms, 108 k-points, bands at 10 k-points): 16 s on 4 vCPUs (AMD EPYC).", "r²SCAN+SOC single point with band energies, 8 runs (10 atoms, 96 k-points): from 22 s (bands at 7 k-points) to 36 s (bands at 56 k-points) on 16 vCPUs (AMD EPYC), summing to 4.0 min.", "Gaussian-process model of a hybrid's correction to the bands, 3 runs: 2 s each on 4 vCPUs (AMD EPYC), summing to 6 s.", "HSE06+SOC single point with band energies, 4 runs (10 atoms, 24 k-points, light settings): from 74 s to 1.9 min (both of those: bands at 6 k-points) on 32 vCPUs (AMD EPYC), summing to 5.9 min.", "BoltzTraP2, band interpolation and Boltzmann transport (10 atoms, 6 bands, 249 irreducible k-points): 5 s on 4 vCPUs (AMD EPYC).", "BoltzTraP2, band interpolation and search for valleys (10 atoms, 6 bands, 249 irreducible k-points): 3 s on 4 vCPUs (AMD EPYC).", "Together these used 4.4 vCPU-hours."]}}